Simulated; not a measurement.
{"formula": "Ba10CaY4Cu15O35", "space_group": "P-1", "property": "magnetic ground state among collinear orders", "method": {"name": "r²SCAN", "program": "dft", "known_error": "On oxides and halides that come out as metals without a U in our tests, it told rightly whether a magnet has a net moment or is an antiferromagnet in 25 of 44, and gave moments to 32 of 38 that have no magnetic order. Its competing phases and elements may have used any of our builds. Put on one zero, their energies agreed within 0.13 meV per atom in nine of ten, but about one magnetic run in fifty ended in another state."}, "notes": ["The moments are spins alone, and a site's is that within a sphere whose radius is about 0.4 of its atom's shortest bond.", "A label such as Cu2 counts that element's sites, in the structure's order.", "Without a U, r²SCAN can turn an insulating oxide or halide with moments into a metal.", "r²SCAN can give a metal moments that are too large, or that the real one lacks, and can choose the wrong order."], "caution": "Some of these results are doubtful; see the notes after them.", "structure": {"cell": {"a": 8.552, "b": 8.615, "c": 12.273, "alpha": 73.61, "beta": 81.84, "gamma": 89.45}, "sites": [["Ba", "2i", 0.063, 0.126, 0.6851], ["Ba", "2i", 0.136, 0.2724, 0.3183], ["Ba", "2i", 0.2634, 0.5268, 0.6821], ["Ba", "2i", 0.3359, 0.673, 0.318], ["Ba", "2i", 0.463, 0.9275, 0.682], ["Ca", "1a", 0, 0, 0], ["Y", "2i", 0.1996, 0.3977, 0.0001], ["Y", "2i", 0.3977, 0.8003, 0], ["Cu", "1g", 0, 0.5, 0.5], ["Cu", "2i", 0.0704, 0.6424, 0.1459], ["Cu", "2i", 0.1288, 0.759, 0.8541], ["Cu", "2i", 0.2, 0.9001, 0.4999], ["Cu", "2i", 0.2702, 0.041, 0.146], ["Cu", "2i", 0.3286, 0.1578, 0.8542], ["Cu", "2i", 0.4, 0.3001, 0.4996], ["Cu", "2i", 0.4705, 0.4411, 0.1472], ["O", "1h", 0.5, 0.5, 0.5], ["O", "2i", 0.0243, 0.5486, 0.8783], ["O", "2i", 0.0316, 0.5626, 0.3415], ["O", "2i", 0.0775, 0.1547, 0.1265], ["O", "2i", 0.1003, 0.7004, 0.4988], ["O", "2i", 0.1282, 0.256, 0.8734], ["O", "2i", 0.1682, 0.8358, 0.6584], ["O", "2i", 0.1795, 0.8469, 0.1262], ["O", "2i", 0.2301, 0.948, 0.8736], ["O", "2i", 0.2325, 0.9638, 0.3413], ["O", "2i", 0.2745, 0.5501, 0.1219], ["O", "2i", 0.2993, 0.0999, 0.5009], ["O", "2i", 0.3232, 0.6476, 0.8781], ["O", "2i", 0.369, 0.2369, 0.6581], ["O", "2i", 0.377, 0.2502, 0.1221], ["O", "2i", 0.4258, 0.3478, 0.8779], ["O", "2i", 0.4317, 0.3635, 0.3405], ["O", "2i", 0.4757, 0.9514, 0.1215]], "relaxed_in": "r²SCAN", "starting_structure": "a calculated one from the Materials Project"}, "values": {"magnetic_order": "antiferromagnetic", "kind_of_order_is_decided_in_this_method": true, "net_moment_μB_per_formula_unit": 0.0, "site_moments_μB": {"Cu2": [0.31, -0.31], "Cu3": [0.31, -0.31], "Cu5": [0.32, -0.32], "Cu6": [0.32, -0.32], "Cu8": [0.39, -0.39]}, "list_of_orders": [{"order": "the ground state's order (spins opposed in all of the Cu8–Cu8 pairs at 3.41 Å, all of the Cu2–Cu3 pairs at 3.41 Å, all of the Cu5–Cu6 pairs at 3.44 Å, all of the Cu2–Cu6 pairs at 3.79 Å, all of the Cu3–Cu5 pairs at 3.79 Å and all of the Cu2–Cu8 pairs at 3.81 Å)", "energy_meV_per_magnetic_atom": -9.9}, {"order": "spins opposed in all of the Cu8–Cu8 pairs at 3.41 Å, all of the Cu2–Cu3 pairs at 3.41 Å, all of the Cu5–Cu6 pairs at 3.44 Å, all of the Cu2–Cu6 pairs at 3.79 Å, all of the Cu3–Cu5 pairs at 3.79 Å and none of the Cu2–Cu8 pairs at 3.81 Å", "energy_meV_per_magnetic_atom": -1.2}, {"order": "spins opposed in none of the Cu8–Cu8 pairs at 3.41 Å, none of the Cu2–Cu3 pairs at 3.41 Å, none of the Cu5–Cu6 pairs at 3.44 Å, all of the Cu2–Cu6 pairs at 3.79 Å, all of the Cu3–Cu5 pairs at 3.79 Å and none of the Cu2–Cu8 pairs at 3.81 Å", "energy_meV_per_magnetic_atom": 0}]}, "ground_state": {"method": "r²SCAN", "program": "dft", "energy_above_hull_meV_per_atom": 15}, "notes_on_the_results": {"notes": ["By their coarse meshes of k-points, the list's energies can be several meV off.", "Spins are opposed in all of the Cu2–Cu3 pairs at 3.40 Å and in all of the Cu5–Cu6 pairs at 3.40 Å. The spins form alternating (110) layers, 1.2 Å apart. The pairs that O bridges at over 140° are Cu–O–Cu at 3.81 to 3.87 Å (163 to 166°), all opposed.", "This is the lowest state found from 15 collinear starts. The list's distances and energies, per magnetic atom, are from rougher runs with fewer k-points, on the structure relaxed from parallel spins. With the two compared states relaxed and with the full k-points, this state lies 9.4 meV per magnetic atom below the state that parallel spins led to. Some spins of a parallel start turned over by themselves, so there is no relaxed parallel state to compare with. The list leaves out further states, from +1.3 up. The atoms that count as magnetic here are 2/3 of the Cu."]}}